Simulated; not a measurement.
{"step": "Co(tmeda)Cl* → CoCl* + tmeda*", "abbreviations": {"tmeda": "tetramethylethylenediamine, C6H16N2"}, "face": "CoSi(100)", "about": "Part of a network of reactions for the thermal atomic layer deposition of CoSi on itself. The slab was cut from the crystal at rev-vdW-DF2's lattice (a = 4.419 Å), and is 7.5 Å thick, with its lowest 50% of atoms held and Co and Si outermost. In rev-vdW-DF2 it had the lowest surface energy, by only 1 to 3%, of 29 endings of 6 low-index faces that aren't polar, each in its smallest cell, at chemical potentials midway between those of the film's equilibria with its two neighbouring solids. In rev-vdW-DF2's tests of this slab with Cl, CO and an adatom, a finer k-mesh than the energies' moved an energy of adsorption by up to 0.008 eV (0.5%), a wider cell (where the site was the same) by 0.005 eV (0.3%), and more held layers by 0.01 eV (0.7%), where the percentages are of those energies' mean size. The clean slab has no moment in rev-vdW-DF2, but r²SCAN+rVV10 has a magnetic state that is 20 meV an atom lower, which isn't used.", "method": "Plane-wave PAW DFT in our DFT code. rev-vdW-DF2 made the structures and vibrations, from starts that learned potentials proposed, and r²SCAN+rVV10, optB88-vdW and RPBE are single points on those structures. optB88-vdW is close kin to rev-vdW-DF2, so their agreement shows little, and RPBE has no dispersion, so it binds large fragments too weakly. A star marks what is adsorbed. Each fragment is alone in its cell on a clean face, where a film that grows is crowded and rough. Energies are electronic, with no zero-point energy unless they say so. The slab is Co64Si64, with its lowest 64 atoms held, in a cell of 1.56 nm² by 25 Å, with a dipole correction. Its k-mesh is 2×2 shifted for structures and 2×2 shifted for energies, which are extrapolated from a Gaussian smearing of 0.2 eV. Each energy had a search for lower electronic states. rev-vdW-DF2's also tested for a magnet, and the other methods have spin only where it found one. Wavenumbers are with the slab held still, so by the reduced mass the stretch of a bond to one of its atoms is too low, by up to about half where that atom is much the lighter. Reactants and products are each at their lowest found, and apart, from runs that aren't among those timed here. Atoms count as bonded within 1.22 times the sum of their covalent radii plus 0.1 Å, and hollows of different stacking aren't told apart.", "search": "The learned potential PET-MAD began 32 scans, and refined the lowest. Another learned potential climbed from 32 copies of the lowest tops. A second search began from a low pose of Co(tmeda)Cl* that DFT had relaxed. DFT tried 4 of the lowest paths, and a lower one may exist. Moves between sites and conformers are taken to be faster than the step. One calculator jumped between all these structures, which is the likely cause of any warning on its trajectory's energy.", "known_errors": ["Against 15 barriers of small molecules on Ru, Rh, Ir and NiAl, derived from measurements (three are those of functionals that match molecular beams, one of them RPBE), the mean absolute error was 0.41 eV (46% of the mean size) in rev-vdW-DF2, 0.50 (55%) in r²SCAN+rVV10, 0.35 (39%) in optB88-vdW and 0.16 (18%) in RPBE. On average rev-vdW-DF2 put the 7 from the gas 0.56 eV (77%) too low, the 5 splittings on the surface 0.29 eV (31%) too low and the 3 recombinations 0.28 eV (22%) too high. In rev-vdW-DF2, 29 differences between them of over 0.2 eV (0.87 on average) were 58% off, and 86% had the right sign. So rev-vdW-DF2 missed our pass mark (0.2 eV and 25%, with differences under 50% off and 85% right in sign). RPBE met it. Trends between faces are barely tested. No measured case had a halogen, a precursor or a large ligand, or was on Mo or a silicide.", "In all 26 whole reactions that were checked against tabulated enthalpies (of metal halides, carbonyls and RuO₄), all four methods put the way from the gaseous precursor to the film too far uphill, by a mean 1.6 to 1.9 eV a molecule (47% to 57% of the mean size). Their spread doesn't show this error, and how it's shared among the steps is unknown.", "A random 162 steps were searched again on PET-MAD alone, about three times as hard and from another seed. In rev-vdW-DF2 its top was over 0.1 eV lower (about 14% of a typical barrier) in 24, and that much higher in 11. Only 10 of the lower ones were converged saddles that lead to the products, and those were at most 0.5 eV lower.", "As a test of the program alone, VASP made r²SCAN+rVV10 single points on the same structures for 1099 steps of smaller fragments without spin. Its barriers differed from our DFT code's by a mean 0.004 eV (0.6% of their mean size), and by at most 0.03."], "outcome": "The top is a saddle that was converged on DFT's forces, with a negative curvature along its mode. DFT relaxations from its two sides gave the structures before and after it. Those could stop at 0.05 eV/Å, so either may be a shelf and no true minimum.", "top_above_the_reactants_eV": {"rev-vdW-DF2": 0.65, "r²SCAN+rVV10": 0.81, "optB88-vdW": 0.61, "RPBE": 0.28, "range": "0.53 eV, 90% of their mean size (0.20 eV without RPBE)"}, "reaction_energy_eV": {"rev-vdW-DF2": 0.06, "r²SCAN+rVV10": 0.17, "optB88-vdW": 0.06, "RPBE": 0.03, "range": "0.14 eV, of values near zero (0.11 eV without RPBE)", "signs": "too near zero to tell"}, "rates": {"about": "By transition-state theory, at kT/h over the highest in free energy of the top and the two sides, with no tunnelling, diffusion or count of equivalent paths. Where two fragments meet, a constant is per site, and is to be multiplied by both coverages. The adsorbate's atoms vibrate harmonically on a rigid slab, with imaginary modes and those under 50 cm⁻¹ raised to that, which understates the entropy of what is loosely bound.", "°C": [200, 300, 400], "forward": {"rev-vdW-DF2_zero_point_change_to_the_top_eV": -0.06, "rev-vdW-DF2_prefactor_over_the_top_at_300_°C_per_s": "3.4e+13", "log10_rate_constant_per_s": {"rev-vdW-DF2": [7.2, 8.4, 9.2], "r²SCAN+rVV10": [5.5, 7.0, 8.0], "optB88-vdW": [7.7, 8.7, 9.5], "RPBE": [11.1, 11.6, 11.9], "range": [5.6, 4.6, 3.9], "range_without_RPBE": [2.2, 1.7, 1.5]}}, "backward": {"rev-vdW-DF2_zero_point_change_to_the_top_eV": -0.04, "rev-vdW-DF2_prefactor_over_the_top_at_300_°C_per_s": "2.0e+13", "log10_rate_constant_per_s": {"rev-vdW-DF2": [7.4, 8.5, 9.2], "r²SCAN+rVV10": [6.9, 8.0, 8.8], "optB88-vdW": [7.8, 8.8, 9.5], "RPBE": [11.0, 11.4, 11.8], "range": [4.1, 3.4, 3.0], "range_without_RPBE": [0.9, 0.8, 0.7]}}}, "in_rev-vdW-DF2": {"apart": {"Co(tmeda)Cl*": "Co to 2 Co and 2 Si; N to 1 Co; Cl to 1 Co", "CoCl*": "Co to 3 Co and 2 Si; Cl to 1 Co", "tmeda*": "N to 1 Co (×2)"}, "along_the_path": {"before": {"eV_against_the_top_on_the_structures_mesh": -0.64, "parting_Co1–N17_Å": 2.13, "bonded": "Co to 2 Co and 2 Si; N to 1 Co; Cl to 1 Co"}, "top": {"eV_against_the_top_on_the_structures_mesh": 0.0, "parting_Co1–N17_Å": 3.87, "bonded": "Co to 3 Co and 2 Si; N to 1 Co; Cl to 1 Co"}, "after": {"eV_against_the_top_on_the_structures_mesh": -0.47, "parting_Co1–N17_Å": 4.31, "bonded": "Co to 3 Co and 2 Si; N to 1 Co (×2); Cl to 1 Co"}}, "at_the_top": {"bonds_to_the_slab_Å": {"Co1–Si(s)": [2.17, 2.18], "Co1–Co(s)": [2.49, 2.58, 2.75], "N6–Co(s)": [2.17], "Cl26–Co(s)": [2.35]}, "own_bonds_Å": {"C2–N6": 1.49, "N6–C7": 1.48, "N6–C11": 1.5, "C11–C14": 1.52, "C14–N17": 1.46, "N17–C18": 1.46, "N17–C22": 1.46, "Co1–Cl26": 2.18}, "bader_charge_e": -0.63, "bader_charges_e": {"Co1": -0.16, "C2": 0.28, "N6": -0.92, "C7": 0.29, "C11": 0.28, "C14": 0.33, "N17": -0.94, "C18": 0.32, "C22": 0.33, "Cl26": -0.54}, "work_function_eV": {"clean": 4.79, "with_it": 4.17}, "d_band_centre_of_the_bonded_atoms_when_clean_eV": -1.12, "moment_of_the_cell_μB": 0.45, "largest_move_of_a_slab_atom_Å": 0.22, "wavenumbers_cm-1": "59i 48 70 77 89 93 107 138 155 165 186 188 225 227 248 261 274 299 311 318 346 349 371 442 471 489 522 786 817 862 957 995 1013 1028 1052 1063 1081 1092 1121 1133 1156 1179 1215 1250 1258 1297 1326 1377 1387 1392 1410 1415 1418 1420 1423 1429 1437 1444 1445 1446 1453 1454 2787 2811 2821 2884 2897 2904 2940 2955 2956 2983 2987 3002 3008 3024 3037 3040", "structure_Å": "Co1 0.00 0.00 1.12; C2 0.59 4.36 2.62; H3 0.71 4.48 3.71; H4 0.95 5.27 2.12; H5 1.18 3.50 2.27; N6 -0.85 4.15 2.30; C7 -1.58 5.32 2.84; H8 -1.39 5.42 3.93; H9 -2.66 5.22 2.67; H10 -1.24 6.23 2.33; C11 -1.26 2.93 3.06; H12 -0.87 3.03 4.09; H13 -0.73 2.08 2.60; C14 -2.75 2.63 3.10; H15 -3.24 2.98 2.18; H16 -3.22 3.19 3.95; N17 -3.01 1.20 3.22; C18 -4.45 0.96 3.36; H19 -4.85 1.38 4.31; H20 -4.65 -0.12 3.33; H21 -4.98 1.44 2.52; C22 -2.31 0.57 4.33; H23 -2.58 1.03 5.32; H24 -2.57 -0.49 4.37; H25 -1.22 0.65 4.21; Cl26 1.70 0.54 2.38; Co(s) -1.63 0.18 -0.87; Si(s) 0.55 -0.83 -0.81; Si(s) -0.09 1.88 0.01; Co(s) -0.99 -2.29 -0.03; Co(s) 2.16 0.68 0.08; Co(s) -1.05 3.94 0.15"}}, "notes": ["Whatever has over nine atoms other than H is in a wider cell than the rest. Each energy is taken against its own cell's clean slab."], "doubts": ["Some of these results are doubtful; see the notes after them."], "notes_on_the_results": {"doubts": ["CoCl* has a moment, but r²SCAN+rVV10 would make the whole slab a magnet. So that method ran without spin, and its energy includes rev-vdW-DF2's change with spin, of -0.07 eV.", "The top has a moment, but r²SCAN+rVV10 would make the whole slab a magnet. So that method ran without spin, and its energy includes rev-vdW-DF2's change with spin, of -0.00 eV."]}, "run_times": ["a search for a fragment's poses with the learned potential PET-MAD (154 atoms): 1,525 s on 16 vCPUs (Intel Xeon).", "a search for a step's saddles with the learned potential PET-MAD, 2 runs (154 atoms): 3,510 to 4,734 s each on 16 vCPUs (AMD EPYC, Intel Xeon).", "rev-vdW-DF2 search for a saddle and its ends in our DFT code, with the learned potential PET-MAD choosing the steps, 2 runs (154 atoms): 4,308 to 8,628 s each on 16 vCPUs (AMD EPYC, Intel Xeon).", "rev-vdW-DF2 relaxation of a slab in our DFT code (128 atoms): 64 s on 16 vCPUs (AMD EPYC).", "rev-vdW-DF2 single point on a slab in our DFT code, with a search for lower electronic states, 4 runs (128 to 154 atoms): 55 to 3,532 s each on 16 vCPUs (AMD EPYC, Intel Xeon).", "r²SCAN+rVV10 single point on a slab in our DFT code, with a search for lower electronic states, 2 runs (128 to 154 atoms): 196 to 513 s each on 16 vCPUs (AMD EPYC, Intel Xeon).", "optB88-vdW single point on a slab in our DFT code, with a search for lower electronic states, 2 runs (128 to 154 atoms): 63 to 897 s each on 16 vCPUs (AMD EPYC).", "RPBE single point on a slab in our DFT code, with a search for lower electronic states, 2 runs (128 to 154 atoms): 44 to 1,302 s each on 16 vCPUs (AMD EPYC, Intel Xeon).", "searches for saddles and their ends with a learned potential, and not DFT (154 atoms): 52 s on one shared H100.", "rev-vdW-DF2 force constants of an adsorbate by finite differences in our DFT code, 5 runs (154 atoms): 2,011 to 3,041 s each on 16 vCPUs (AMD EPYC, Intel Xeon)."]}